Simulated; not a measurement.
{"material": "amorphous Si₀.₈Al₀.₂O₁.₆₃N₀.₁₈ on Si", "family": "amorphous insulators on silicon, germanium and other cubic channels", "design": {"channel": "Si", "host": "Si", "guest": "Al", "share": 0.2, "nitrogen": 0.1}, "what": "one cell of amorphous Si₀.₈Al₀.₂O₁.₆₃N₀.₁₈", "formula": "Al8N8O68Si34", "method": "Quenched from the melt with the learned potential PET-MAD, which also gave the vibrations, and relaxed with its cell in r²SCAN (our DFT code). The gap with vibrations is from one snapshot, so its difference from the gap at rest is noisy. A gap is at Γ. It passes over one filled level for every 20 anions, and up to as many empty ones that are spread over fewer than ten atoms. The optical permittivity is from r²SCAN in VASP.", "check_against_measurements": {"summary": "This method failed its check, against internal photoemission from one group on 12 channels and photoemission from seven groups on silicon. Between channels, a change in the insulator's conduction edge over the channel's valence edge was 0.68 eV off (root mean square), where 0.5 was allowed and predicting no change gives 0.70. A change of insulator was 0.69 eV off for electrons, against 0.64, and 0.87 for holes, against 0.92. Without silica, both were about twice as far off as predicting no change. Against internal photoemission, the conduction edges of insulators other than silica lay 0.5 eV too low on silicon, on average, and 0.5 eV too high on germanium. Barriers for holes were 0.7 eV too high on average, and Al₂O₃'s and HfO₂'s on silicon 0.9 to 2.3 eV too high. Nine of the alloy channels weren't compared, SiGe among them. The channel's gap, which the barrier for electrons subtracts, is unchecked, as are the density, the permittivity and the bonds.", "properties": {}}, "caveats": ["By our own rule, a cell is partly crystallised if its cations' strongest Bragg peak is over half a perfect crystal's. Glassy ones have 0.15 to 0.4 of it, and some lie between.", "The hybrid's gaps of these glasses can miss those of real films by about 2 eV either way. Silica's is 9.9 eV against a measured 8.9 (Afanas'ev and Stesmans, 2000)."], "quench_ps": 13.8, "partly_crystallised": false, "density_g_cm3": 2.451, "optical_permittivity_zz": 2.386, "gap_ev": {"r2scan": 4.959, "hse06": 5.979, "dielectric_dependent_pbe0": 8.39, "dielectric_dependent_pbe0_with_vibrations": 8.268}, "cations": {"Al": {"anions_around": 4.0, "median_bond_angstrom": 1.768}, "Si": {"anions_around": 4.0, "median_bond_angstrom": 1.632}}, "largest_force_left_ev_angstrom": 0.037, "structure_from_learned_potential": {"lattice_angstrom": [[11.738, 0.0, 0.0], [0.0, 11.738, 0.0], [0.0, 0.0, 11.738]], "sites_fractional": [["O", 0.0035, 0.5981, 0.342], ["Si", 0.0258, 0.4569, 0.3829], ["O", 0.5766, 0.5047, 0.5701], ["O", 0.4838, 0.9074, 0.189], ["O", 0.4758, 0.1287, 0.9101], ["N", 0.1972, 0.2747, 0.1261], ["Si", 0.3969, 0.2489, 0.6122], ["Al", 0.8426, 0.0493, 0.3675], ["Si", 0.4114, 0.1395, 0.3587], ["O", 0.4003, 0.4746, 0.7361], ["O", 0.0108, 0.6226, 0.8869], ["Si", 0.7213, 0.504, 0.0108], ["Si", 0.5363, 0.6608, 0.9139], ["O", 0.2764, 0.8795, 0.1418], ["Si", 0.8919, 0.5738, 0.8352], ["Si", 0.4629, 0.1603, 0.0433], ["Al", 0.7056, 0.1631, 0.972], ["Si", 0.8196, 0.9605, 0.0334], ["Si", 0.6237, 0.996, 0.4072], ["O", 0.3382, 0.7951, 0.4646], ["O", 0.1632, 0.6965, 0.0424], ["O", 0.602, 0.7099, 0.204], ["Si", 0.4407, 0.4905, 0.6045], ["O", 0.9156, 0.9553, 0.9358], ["Al", 0.5479, 0.3737, 0.1152], ["O", 0.1571, 0.18, 0.4656], ["O", 0.518, 0.51, 0.1806], ["Si", 0.9299, 0.54, 0.5979], ["Si", 0.8652, 0.1871, 0.1525], ["O", 0.9203, 0.2374, 0.4662], ["O", 0.9911, 0.0487, 0.4017], ["O", 0.0645, 0.1212, 0.0028], ["Si", 0.8271, 0.3075, 0.3858], ["O", 0.7394, 0.5283, 0.1495], ["Si", 0.089, 0.9926, 0.684], ["Si", 0.0235, 0.1492, 0.4923], ["O", 0.5352, 0.9529, 0.5024], ["O", 0.4958, 0.2305, 0.7008], ["O", 0.9117, 0.4892, 0.7255], ["O", 0.8829, 0.9193, 0.2987], ["Si", 0.6335, 0.1925, 0.2455], ["Si", 0.5398, 0.9162, 0.6375], ["N", 0.2176, 0.9825, 0.5891], ["O", 0.4027, 0.5892, 0.3435], ["O", 0.8084, 0.7102, 0.2953], ["N", 0.119, 0.0, 0.8164], ["N", 0.0899, 0.8065, 0.2403], ["O", 0.0493, 0.7917, 0.4536], ["O", 0.7111, 0.0157, 0.9747], ["Si", 0.229, 0.3912, 0.0499], ["O", 0.273, 0.2088, 0.6582], ["O", 0.6396, 0.3947, 0.003], ["O", 0.4365, 0.2905, 0.0707], ["O", 0.6054, 0.3237, 0.2424], ["O", 0.3818, 0.1441, 0.5036], ["O", 0.8113, 0.6761, 0.7897], ["N", 0.8928, 0.423, 0.333], ["O", 0.021, 0.4646, 0.5226], ["Si", 0.2436, 0.1181, 0.5556], ["Si", 0.0514, 0.996, 0.9374], ["O", 0.3759, 0.6804, 0.143], ["O", 0.3017, 0.392, 0.9315], ["Si", 0.3277, 0.659, 0.4382], ["O", 0.0934, 0.9025, 0.0302], ["O", 0.3407, 0.0292, 0.3152], ["Al", 0.0363, 0.9517, 0.28], ["O", 0.6682, 0.1971, 0.8346], ["O", 0.7376, 0.0437, 0.4677], ["O", 0.4065, 0.3676, 0.5469], ["O", 0.717, 0.3495, 0.463], ["O", 0.3021, 0.4583, 0.1716], ["O", 0.5072, 0.7774, 0.9765], ["O", 0.6728, 0.9042, 0.3141], ["O", 0.6531, 0.6156, 0.9718], ["O", 0.9943, 0.6603, 0.6225], ["Si", 0.6374, 0.5824, 0.2256], ["Si", 0.7781, 0.8349, 0.2507], ["Si", 0.0995, 0.1667, 0.1277], ["Si", 0.0889, 0.7129, 0.3475], ["N", 0.7843, 0.1898, 0.2842], ["O", 0.1403, 0.3986, 0.3418], ["Al", 0.2468, 0.3335, 0.2629], ["Si", 0.061, 0.7736, 0.5913], ["O", 0.439, 0.5636, 0.9352], ["Al", 0.8424, 0.5802, 0.357], ["O", 0.4117, 0.8648, 0.6598], ["Si", 0.3422, 0.5042, 0.8589], ["O", 0.8694, 0.0503, 0.1322], ["N", 0.8078, 0.5617, 0.5197], ["O", 0.2018, 0.6425, 0.3855], ["Al", 0.6875, 0.7223, 0.7321], ["Si", 0.3649, 0.971, 0.1884], ["O", 0.3616, 0.2589, 0.3179], ["Si", 0.6881, 0.4856, 0.4883], ["O", 0.196, 0.7656, 0.628], ["N", 0.5552, 0.113, 0.3393], ["O", 0.5984, 0.1518, 0.1063], ["O", 0.988, 0.2336, 0.185], ["O", 0.0278, 0.1065, 0.6222], ["O", 0.1264, 0.4807, 0.0248], ["O", 0.1173, 0.0583, 0.2126], ["Si", 0.1579, 0.8164, 0.111], ["O", 0.6686, 0.5433, 0.3569], ["O", 0.786, 0.8499, 0.1125], ["O", 0.6491, 0.835, 0.6507], ["Si", 0.3883, 0.5655, 0.2077], ["O", 0.0067, 0.8864, 0.6445], ["Si", 0.1302, 0.5997, 0.9506], ["Al", 0.4923, 0.7766, 0.1237], ["O", 0.8038, 0.2435, 0.0468], ["O", 0.8362, 0.4978, 0.9371], ["O", 0.5612, 0.6685, 0.7795], ["Si", 0.5521, 0.1413, 0.7929], ["O", 0.364, 0.5916, 0.5533], ["O", 0.2293, 0.5845, 0.853], ["O", 0.5548, 0.0228, 0.7235], ["O", 0.3717, 0.0795, 0.1022], ["Si", 0.295, 0.8552, 0.5859]]}, "structure_after_r2scan": {"lattice_angstrom": [[11.841, 0.025, 0.062], [0.025, 11.745, -0.102], [0.062, -0.102, 11.551]], "sites_fractional": [["O", 0.0031, 0.5996, 0.3386], ["Si", 0.0249, 0.4589, 0.3804], ["O", 0.5755, 0.5061, 0.5714], ["O", 0.4803, 0.9058, 0.1921], ["O", 0.4775, 0.125, 0.9072], ["N", 0.1958, 0.2753, 0.125], ["Si", 0.3963, 0.2501, 0.6126], ["Al", 0.8414, 0.048, 0.3679], ["Si", 0.4112, 0.1394, 0.3569], ["O", 0.4009, 0.4701, 0.7362], ["O", 0.0112, 0.6246, 0.887], ["Si", 0.7214, 0.5037, 0.0107], ["Si", 0.536, 0.6574, 0.9131], ["O", 0.2766, 0.8844, 0.1303], ["Si", 0.8918, 0.5773, 0.837], ["Si", 0.465, 0.1608, 0.0417], ["Al", 0.7066, 0.1578, 0.9703], ["Si", 0.8246, 0.9583, 0.0305], ["Si", 0.6231, 0.9961, 0.4022], ["O", 0.3346, 0.7935, 0.4634], ["O", 0.1651, 0.6991, 0.0389], ["O", 0.5971, 0.709, 0.2079], ["Si", 0.4408, 0.4899, 0.6037], ["O", 0.9182, 0.9589, 0.9287], ["Al", 0.5509, 0.3723, 0.1134], ["O", 0.1548, 0.1818, 0.4677], ["O", 0.5172, 0.509, 0.1797], ["Si", 0.9283, 0.5446, 0.5991], ["Si", 0.8658, 0.1854, 0.1525], ["O", 0.9205, 0.2415, 0.471], ["O", 0.9882, 0.0505, 0.4056], ["O", 0.0628, 0.1211, 0.004], ["Si", 0.829, 0.3095, 0.388], ["O", 0.7372, 0.5282, 0.1516], ["Si", 0.0902, 0.9951, 0.6869], ["Si", 0.0221, 0.1523, 0.497], ["O", 0.5348, 0.9455, 0.4941], ["O", 0.4955, 0.2282, 0.6992], ["O", 0.9107, 0.4904, 0.7261], ["O", 0.8882, 0.9168, 0.2999], ["Si", 0.6345, 0.1942, 0.2465], ["Si", 0.5383, 0.911, 0.6314], ["N", 0.2163, 0.9852, 0.5878], ["O", 0.4003, 0.5851, 0.3455], ["O", 0.8072, 0.7105, 0.2945], ["N", 0.1282, 0.9972, 0.8192], ["N", 0.0975, 0.8083, 0.244], ["O", 0.0485, 0.7912, 0.4572], ["O", 0.7139, 0.0109, 0.9766], ["Si", 0.2261, 0.3922, 0.05], ["O", 0.2723, 0.214, 0.6599], ["O", 0.6439, 0.3926, 0.0005], ["O", 0.4393, 0.2917, 0.0681], ["O", 0.6059, 0.3252, 0.2435], ["O", 0.3802, 0.1439, 0.5034], ["O", 0.8088, 0.6774, 0.7924], ["N", 0.8931, 0.4241, 0.3326], ["O", 0.0197, 0.4697, 0.522], ["Si", 0.2423, 0.1209, 0.5565], ["Si", 0.0533, 0.9954, 0.9377], ["O", 0.3736, 0.6801, 0.1463], ["O", 0.3006, 0.3913, 0.931], ["Si", 0.3247, 0.6567, 0.4408], ["O", 0.0839, 0.9029, 0.0367], ["O", 0.3384, 0.0298, 0.3157], ["Al", 0.0394, 0.9532, 0.2826], ["O", 0.6694, 0.1902, 0.8315], ["O", 0.7342, 0.0431, 0.4675], ["O", 0.4093, 0.3662, 0.5439], ["O", 0.7188, 0.3526, 0.4659], ["O", 0.3012, 0.4577, 0.171], ["O", 0.5065, 0.7751, 0.9767], ["O", 0.6788, 0.9107, 0.3023], ["O", 0.6503, 0.6129, 0.9731], ["O", 0.9923, 0.664, 0.6286], ["Si", 0.6339, 0.5825, 0.2279], ["Si", 0.7853, 0.835, 0.2473], ["Si", 0.0988, 0.1681, 0.1297], ["Si", 0.0903, 0.7124, 0.349], ["N", 0.7841, 0.1908, 0.2861], ["O", 0.1397, 0.3992, 0.3417], ["Al", 0.2475, 0.3331, 0.2637], ["Si", 0.0598, 0.7759, 0.5966], ["O", 0.438, 0.5624, 0.9364], ["Al", 0.8419, 0.5812, 0.3554], ["O", 0.4097, 0.8656, 0.6582], ["Si", 0.3418, 0.503, 0.8596], ["O", 0.8709, 0.048, 0.1336], ["N", 0.8064, 0.5663, 0.5224], ["O", 0.1996, 0.6388, 0.3889], ["Al", 0.687, 0.7167, 0.727], ["Si", 0.364, 0.9717, 0.1863], ["O", 0.3619, 0.2585, 0.3166], ["Si", 0.6888, 0.4886, 0.491], ["O", 0.1938, 0.7693, 0.6319], ["N", 0.5544, 0.1138, 0.3382], ["O", 0.5996, 0.1534, 0.1038], ["O", 0.9861, 0.2338, 0.1872], ["O", 0.0285, 0.1098, 0.6284], ["O", 0.1256, 0.4832, 0.0255], ["O", 0.1178, 0.0621, 0.2165], ["Si", 0.1587, 0.8187, 0.1098], ["O", 0.6681, 0.5452, 0.3594], ["O", 0.7976, 0.8446, 0.1069], ["O", 0.6442, 0.8264, 0.6444], ["Si", 0.3879, 0.5638, 0.2072], ["O", 0.0059, 0.8908, 0.649], ["Si", 0.1299, 0.6, 0.9488], ["Al", 0.4897, 0.7743, 0.126], ["O", 0.8051, 0.2381, 0.0448], ["O", 0.8385, 0.502, 0.9406], ["O", 0.5631, 0.6611, 0.7768], ["Si", 0.5533, 0.138, 0.7882], ["O", 0.3623, 0.5913, 0.5571], ["O", 0.2298, 0.5826, 0.8507], ["O", 0.5568, 0.0201, 0.7159], ["O", 0.3761, 0.0814, 0.1037], ["Si", 0.2922, 0.857, 0.5869]]}, "run_times": ["r²SCAN and HSE06 on the channel's crystal in our DFT code (8 atoms): 26 s on 16 vCPUs (Intel Xeon).", "melt, quench and vibrations of the glass with PET-MAD, 6 runs (118 atoms): 1,769 to 3,896 s each on 4 vCPUs (AMD EPYC).", "r²SCAN relaxation of the glass in our DFT code, 6 runs (118 atoms): 90 to 330 s each on 16 vCPUs (AMD EPYC, Intel Xeon).", "levels of the glass in our DFT code, once with HSE06 and twice with dielectric-dependent PBE0, 6 runs (118 atoms): 316 to 517 s each on 16 vCPUs (AMD EPYC, Intel Xeon).", "melt and quench of the insulator on the channel with PET-MAD, 10 runs (230 atoms): 725 to 2,435 s each on 16 vCPUs (AMD EPYC, Intel Xeon).", "r²SCAN relaxation of the stack in our DFT code, 10 runs (230 atoms): 110 to 191 s each on 16 vCPUs (AMD EPYC, Intel Xeon)."]}